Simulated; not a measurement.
{"formula": "K2Se5S4", "space_group": "P1", "property": "refractive index and optical absorption", "method": {"name": "r²SCAN+rVV10 by independent particles, moved to HSE06's gap, without excitons, local fields, phonons or spin–orbit coupling", "program": "dft", "known_error": "In our tests on 54 crystals with direct gaps over 1.2 eV, it missed the refractive index measured below the gap by 3% on average, while Abbe numbers were about a quarter too high, and absorption near the edge was often only half the measured."}, "notes": ["The onsets share the error of HSE06's gap. In our tests on 150 semiconductors to which it gave 1 to 4 eV, HSE06 missed the measured gap by 0.3 eV on average, and was up to about 1 eV too narrow in ionic ones.", "Coordinates of k are in the reciprocal axes of the conventional cell.", "The remaining notes are on the crystal's structure and ground state.", "The gap in r²SCAN+rVV10 is typically 20 to 30% too narrow, by our tests."], "caution": "The crystal's structure or ground state is in some doubt; see the notes after the results.", "values": {"refractive_index_at_long_wavelengths": 2.52, "electronic_permittivity": 6.35, "refractive_index_at_589_nm": 2.96, "refractive_index_at_589_nm_by_polarisation": {"at 45° from c": 2.59, "at 30° from a": 3.04, "at 42° from b": 3.22}, "birefringence_at_long_wavelengths": 0.567, "birefringence_at_589_nm": 0.633, "abbe_number": null, "onset_of_direct_absorption_at_1_per_μm_eV": 1.89, "onset_above_band_gap_eV": 0.13, "onset_of_direct_absorption_at_10_per_μm_eV": 2.21, "direct_absorption_at_589_nm_per_μm": 8.7, "efficiency_of_an_ideal_solar_cell_0.5_μm_thick_by_direct_absorption_percent": 22.8}, "structure": {"cell": {"a": 6.326, "b": 6.193, "c": 9.139, "alpha": 91.12, "beta": 98.71, "gamma": 115.27}, "sites": [["K", "1a", 0, 0, 0], ["K", "1a", 0.4042, 0.8918, 0.578], ["Se", "1a", 0.3131, 0.5304, 0.2074], ["Se", "1a", 0.4018, 0.7842, -0.0339], ["Se", "1a", 0.6108, 0.4478, 0.116], ["Se", "1a", 0.6545, 0.1531, 0.2595], ["Se", "1a", 0.8777, 0.8083, 0.6421], ["S", "1a", 0.1493, 0.4728, 0.8022], ["S", "1a", 0.2213, 0.2273, 0.3825], ["S", "1a", 0.8304, 0.4955, 0.7702], ["S", "1a", 0.9728, 0.3161, 0.4471]], "relaxed_in": "r²SCAN+rVV10", "starting_structure": "a calculated one from the Alexandria database"}, "ground_state": {"method": "r²SCAN+rVV10", "program": "dft", "energy_above_hull_meV_per_atom": 69, "magnetic_order": "none"}, "notes_on_the_results": {"notes": ["Every transition is moved up by 0.59 eV, which makes the least direct gap 1.89 eV, as in HSE06. The band gap in HSE06 is 1.76 eV, and without phonons nothing is absorbed between the two.", "The transition across r²SCAN+rVV10's least direct gap, at a point near k = (0.4, −0.57, 0.17), is weak: its Kane energy 2|p|²/m is 0.07 eV, as a mean over polarisations. The first transition at that point whose mean Kane energy is 1 eV or more lies 2.15 eV higher.", "The polarisations' onsets lie close together: their spread, from where one reaches 1 per μm to where all do, is 0.05 eV.", "Up to 9 eV, the mean ε₂, smoothed by 0.1 eV, has peaks of 7.0 at 3.6 eV and 5.3 at 8.4 eV.", "Light of 589 nm lies above the direct gap, so the index there is the real part of a complex one, which we haven't tested and which can change fast with the wavelength. The mean index doesn't rise from 656 nm to 486, where it is 3.05 and 2.93, so it has no Abbe number.", "Sunlight (AM1.5G) offers 20.8 mA/cm² above the band gap of 1.76 eV, of which a film 500 nm thick on a mirror, with no reflection at its front, absorbs 17.0 by direct transitions. With only the radiative loss of a perfect absorber with that gap, a film's efficiency would be 22.8%.", "The remaining notes are on the crystal's structure and ground state.", "The crystal's relaxation moved far from the starting structure."]}, "run_times": {"this_property": ["HSE06 single point with band energies (11 atoms, 60 k-points, bands at 8 k-points): 42 s on 32 vCPUs (Intel Xeon).", "r²SCAN+rVV10 single point with independent-particle optics (11 atoms, 75 k-points, 118 bands, k·p interpolation between the k-points): 34 s on 16 vCPUs (Intel Xeon).", "r²SCAN+rVV10 single point with independent-particle optics (11 atoms, 75 k-points, 1 k-point for the optics, 18 empty bands): 32 s on 16 vCPUs (Intel Xeon).", "Together these used 40 vCPU-minutes."]}}